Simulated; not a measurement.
{"formula": "KHSeO3", "space_group": "P-1", "property": "Seebeck coefficient against doping and temperature", "of": {"carriers": "holes"}, "method": {"name": "Boltzmann equation at a constant relaxation time, on HSE06's bands with spin–orbit coupling, as our own script fitted them to its levels and r²SCAN's", "program": "The DFT code and BoltzTraP2 26.3.1", "known_error": "In our only tests with gaps over 1 eV in r²SCAN, on three oxides and TiCoSb, whose gaps reach 2.2 eV, it fell short of all 14 measured coefficients, typically by a third."}, "notes": ["BoltzTraP2 interpolated the bands from 360 k-points that symmetry leaves distinct, and misses further points near the edges by about 1 meV.", "Each mass is that of one parabolic band with as many holes and the same conductivity or Seebeck coefficient.", "The values without an axis are for grains of all orientations side by side. In so low a symmetry the axes are the conductivity's principal ones, which are found anew at each doping and temperature.", "While one sign of carrier conducts, the coefficient depends on how the relaxation time changes with energy, and not on its length. The second set of values has scattering in proportion to the density of states, which in doped crystals missed measurements by more, nearly always falling short, and sometimes had the wrong sign.", "The highest power factor is sought among the dopings of 10¹⁷ to 10²¹ per cm³ that give the coefficient the carriers' own sign, and leave the Fermi level within 0.5 eV of the gap.", "Doping only moves the Fermi level in the static crystal's bands, which is crude at 10²¹ per cm³. Phonon drag and polarons are left out, and whether the crystal can be so doped or so heated isn't calculated.", "The remaining notes are on the crystal's structure and ground state.", "The gap in r²SCAN is typically 20 to 30% too narrow, by our tests."], "structure": {"cell": {"a": 5.001, "b": 5.723, "c": 6.697, "alpha": 109.57, "beta": 107.19, "gamma": 91.27}, "sites": [["K", "2i", 0.1401, 0.3606, 0.2755], ["H", "2i", 0.2391, 0.8992, 0.4524], ["Se", "2i", 0.4439, 0.1764, 0.8251], ["O", "2i", 0.2226, 0.8471, 0.1795], ["O", "2i", 0.2625, 0.8876, 0.602], ["O", "2i", 0.3449, 0.3955, 0.7177]], "relaxed_in": "r²SCAN", "starting_structure": "a calculated one from the Materials Project"}, "values": {"net_doping_per_cm3": [1e+18, 1e+19, 1e+20, 1e+21], "seebeck_coefficient_microvolt_per_K": {"300 K": [712, 514, 316, 124], "600 K": [766, 568, 369, 170], "900 K": [788, 589, 390, 189]}, "seebeck_coefficient_with_scattering_by_density_of_states_microvolt_per_K": {"300 K": [686, 488, 292, 107], "600 K": [745, 546, 348, 149], "900 K": [774, 576, 377, 178]}, "seebeck_coefficient_by_axis_microvolt_per_K": {"best conducting": {"300 K": [715, 516, 318, 128], "600 K": [772, 574, 376, 178], "900 K": [795, 596, 398, 197]}, "second": {"300 K": [711, 512, 314, 119], "600 K": [756, 557, 358, 155], "900 K": [772, 574, 375, 171]}, "third": {"300 K": [687, 488, 292, 107], "600 K": [752, 553, 355, 159], "900 K": [779, 581, 382, 182]}}, "conductivity_over_relaxation_time_1e18_per_ohm_m_s": {"300 K": [0.0077, 0.077, 0.77, 7.2], "600 K": [0.0064, 0.064, 0.64, 5.9], "900 K": [0.0052, 0.052, 0.51, 4.7]}, "conductivity_over_relaxation_time_by_axis_1e18_per_ohm_m_s": {"best conducting": {"300 K": [0.015, 0.15, 1.5, 14], "600 K": [0.013, 0.13, 1.2, 12], "900 K": [0.01, 0.1, 1.0, 9.7]}, "second": {"300 K": [0.0076, 0.076, 0.75, 7.0], "600 K": [0.006, 0.06, 0.59, 5.4], "900 K": [0.0045, 0.045, 0.45, 4.0]}, "third": {"300 K": [0.0011, 0.011, 0.1, 0.84], "600 K": [0.00076, 0.0076, 0.075, 0.66], "900 K": [0.00058, 0.0058, 0.057, 0.51]}}, "fermi_level_below_the_valence_band_top_eV": {"300 K": [-0.16, -0.1, -0.03, 0.05], "600 K": [-0.36, -0.24, -0.12, 0.02], "900 K": [-0.58, -0.4, -0.22, -0.03]}, "conductivity_mass_in_electron_masses": {"300 K": [3.6, 3.6, 3.7, 3.9], "600 K": [4.4, 4.4, 4.4, 4.7], "900 K": [5.5, 5.5, 5.5, 6.0]}, "seebeck_mass_in_electron_masses": {"300 K": [5.4, 5.4, 5.4, 4.7], "600 K": [4.1, 4.1, 4.1, 3.7], "900 K": [3.3, 3.3, 3.2, 2.9]}, "highest_power_factor_over_relaxation_time_1e10_W_per_m_K2_s": {"300 K": 12, "600 K": 17, "900 K": 17}, "doping_at_that_power_factor_per_cm3": {"300 K": 6e+20, "600 K": 8e+20, "900 K": 9e+20}, "seebeck_coefficient_at_that_power_factor_microvolt_per_K": {"300 K": 170, "600 K": 187, "900 K": 196}, "gap_of_these_bands_eV": 5.78}, "ground_state": {"method": "r²SCAN", "program": "dft", "energy_above_hull_meV_per_atom": 0, "magnetic_order": "none"}, "notes_on_the_results": {"notes": ["The bands are r²SCAN's, corrected by a fit to HSE06's own levels at 50 k-points. Near the edges the fit misses a point that is left out of it by about 3 meV, on average.", "The bands have a gap of 5.78 eV, against a gap of 4.79 eV in r²SCAN with spin–orbit coupling.", "Within 0.3 eV of their top, the valence bands have maxima at a point near k = (−0.32, 0.46, 0.1) (2 valleys). Here k is in the reciprocal axes of the conventional cell. Valleys with a barrier of under 15 meV between them count as one."]}, "run_times": {"this_property": ["r²SCAN+SOC single point with band energies, 5 runs (12 atoms, 60 k-points): from 6 s (bands at 19 k-points) to 26 s (bands at 43 k-points) on 16 vCPUs, summing to 69 s.", "Gaussian-process model of a hybrid's correction to the bands, 3 runs: 2 s each on 4 vCPUs (AMD EPYC), summing to 6 s.", "HSE06+SOC single point with band energies, 2 runs (12 atoms, 36 k-points, light settings): 32 s (bands at 13 k-points) and 37 s (bands at 18 k-points) on 16 vCPUs (AMD EPYC).", "BoltzTraP2, band interpolation and Boltzmann transport (12 atoms, 9 bands, 360 irreducible k-points): 7 s on 4 vCPUs (AMD EPYC).", "BoltzTraP2, band interpolation and search for valleys (12 atoms, 9 bands, 360 irreducible k-points): 4 s on 4 vCPUs (AMD EPYC).", "Together these used 38 vCPU-minutes."]}}